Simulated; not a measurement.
{"film": "amorphous In–Ga–Zn oxide (In:Ga:Zn = 1:1:2)", "defect": "one Cl in place of an O", "series": "Cl atoms in place of O in amorphous In–Ga–Zn oxide (In:Ga:Zn = 1:1:2), from site to site", "method": "Plane-wave PAW DFT in our DFT code, at the one k-point (¼, ¼, ¼) and at the film's own fixed lattice. r²SCAN found the structures, with the middle of a smooth cutoff at 330 eV in the searches and then at 540 eV. HSE06, DD-PBE0 and HISS are single points at those structures, at 510 eV. DD-PBE0 has 1/ε∞ = 0.28 of exact exchange, by the film's calculated ε∞, and HISS is a double range-separated hybrid. An even number of electrons was relaxed without spin, and then tested for a lower magnetic state in r²SCAN, but not in the hybrids. \"HSE06, relaxed\" is no single point, but has each structure converged again in HSE06. At each charge DFT relaxed starting structures about the site. Where a first round of those gave a form of the wanted sort, with an even number of electrons, a learned potential proposed more. The lowest form of that sort was taken, which needn't be the lowest in the cell. Where hops were searched, it then settled, step by step, into any lower minimum that it reaches with its charge kept, either over less than 0.2 eV or, if that minimum is no hop away, by a way no higher than its lowest hop. The film wasn't annealed about it. At +1 it's the ion Cl⁻ at the chosen O's site, or within 2.5 Å of it. At −1, r²SCAN searched for a form that traps two further electrons on metals, of which one lies within 4.2 Å of that site or of the ion. Where there is none, or the level (+1/−1) lies over the conduction edge, it's a shallow donor as far as this search shows, and any such trap is at most metastable. Its starts had the ion at or beside its site, so that form and level are for an ion that has had no time to diffuse away. Parting into a neutral vacancy and a distant ion is often lower, and is estimated apart, where both were calculated. That adds the vacancy's formation energy to that of the added ion that is its cell's lowest in r²SCAN, with no interaction or barrier. Charge 0 wasn't searched, since all three traps of one electron that we tested gave it to the band in a larger cell. A hop moves the defect by over 1.5 Å, or changes which anions are bonded to each other. It keeps its charge all the way, and in r²SCAN has a barrier back of at least 0.15 eV. Ways on which the charge leaves for a band weren't aimed at, and don't count. A move of under 2.5 Å counts only if the ion both loses a metal and gains one. Changing places with an O was hardly searched. A hop may only cross the void that it's in, and leaving that can take several times as much, so the lowest doesn't show how mobile it is. Its hops were aimed at places between the film's atoms. Most leave its own site vacant, though an O may move in. Those by way of a second vacancy, which may be far lower, weren't searched. A hop's barrier is r²SCAN's highest saddle over the start, with no zero-point energy or correction for images. Where it has several, those within 0.1 eV of that one were tested too, and some lower ones, as where its prefactor is large. Its rate adds the waiting time over any of them that lengthens the wait by a quarter or more in some method. An untested one may still be the slowest. A rate is along that one way, and counts no time in any minimum but the start. A hop's end may fall further. A single hop may be undone, so these aren't the activation energies of diffusion. Climbing-image nudged elastic bands (NEBs) ran towards the likeliest neighbouring minima. A saddle was sought at each hump, and any that converged was relaxed down both sides, until saddles, or NEBs with no hump, joined the two ends, or a few rounds had run. The lowest hops found are given, with each sort of end in turn. Rates are from harmonic transition-state theory with quantum modes and no thermal expansion, times Skodje and Truhlar's tunnelling factor for a parabolic barrier. A prefactor is one saddle's rate divided by exp(−barrier/kT), so it includes the zero-point energy, which the barrier leaves out. Every method's rate has r²SCAN's prefactor, in which any other mode within 15 cm⁻¹ of zero counts as 15. The modes are the whole cell's, at the lower cutoff. Structures and charges are r²SCAN's. A way that was still unjoined after a few rounds of NEBs was dropped, unless those put it under every joined hop, in which case more were run. In, Ga and Zn count as bonded to O, F or N within 2.65, 2.35 and 2.5 Å, and to Cl within 0.35 more. Two anions are bonded within 2.1 Å, or 2.3 with Cl. A metal's count of O leaves out an added O₂. Its bond to O is broken or made if it passes that length by 0.15 Å on both sides.", "film's_making": "The film is modelled by 8 cubic, periodic and stoichiometric cells of 162 atoms, with no surface and no hydrogen of their own. A learned potential cooled each from a melt, at 30 K/ps from 1,900 to 700 K, at no pressure. Most compositions were cooled more slowly, but those like this one then tend to crystallise. r²SCAN relaxed the cells to zero pressure, though a cube keeps a shear stress of about 1 GPa, and aged them: it put a vacancy (neutral, and +2) or a proton at each O, or a hydride beside each metal atom, relaxed, undid that and relaxed again, and kept any form that was over 0.04 eV lower with no O–O or metal–metal bond. A wider search can still find lower ones. A sputtered or ALD film isn't made so, and its structure may differ.", "known_errors": "At 14 sites of seven such defects in two compositions, r²SCAN's search was repeated with about twice the starts and paths. Two, of F and Cl in an O's place, found lower starts and hadn't ended. Of the others' 14 lowest barriers, eight stayed within 0.05 eV, and six fell, by 3 to 23%, so a lower hop is often missed. Converged again in cells four times as large, in r²SCAN at the lower cutoff, 13 barriers moved by 0.06 eV (root mean square; 4% of their mean), and one of them by about 20%. Another, which moves 26 atoms, didn't converge there. At the same structures, 94 r²SCAN barriers, none of them O₂'s, differed in VASP by 0.05 eV (root mean square; 4% of their mean), and the oxide ion's by 9%. Against the RPA at the same structures, 131 barriers of F, Cl, N₂ and the oxide ion differed by 8% in r²SCAN, 4% in HSE06, 5% in DD-PBE0 and 14% in HISS (root mean squares, over their mean of 1.3 eV). These defects' prefactors weren't tested, and nor was the harmonic approximation.", "lab_check": "We know of no measured barrier or rate that is surely this defect's, so these values are unchecked.", "cell": {"atoms": "In18 Ga18 Zn36 O90", "side_Å": 12.79, "film's_density_g/cm³": 5.67}, "site": "cell 2, site 126 (In2Zn), an O that was chosen at random, apart from its cell's others, though its defect then led to a lower form of the cell", "charges": [{"charge": "+1", "start": {"it_is": "a chloride ion", "its_anions": [{"atom": "Cl", "its_metals_(and_how_many_O_each_has)": "Zn at 2.49 Å (3 O), In at 2.63 Å (4 O), In at 2.68 Å (4 O), In at 2.73 Å (4 O)", "Bader_charge_e": -0.67}]}, "search": "36 relaxations at neighbouring places, 24 NEBs and 25 saddles, some of which may be the same", "hops": [{"hop": "Cl shifts within its site", "its_move_Å": 1.56, "its_metals": {"kept": "In2Zn", "lost": "In", "gained": "In"}, "from_its_site_at_the_start_and_the_end_Å": [0.6, 1.4], "an_O_ends_within_1_Å_of_where_it_was": false, "saddles_on_the_way": 3, "film's_change": {"furthest_move": "O by 2.16 Å", "move_over_0.5_Å": "4 O, 1 Cl, 3 Zn and 1 Ga", "bonds_broken": "1 In–O and 3 Zn–O", "bonds_made": "3 In–O, 1 Ga–O and 2 Zn–O"}, "saddle": {"its_unstable_mode_moves_most": "O", "its_anions": [{"atom": "Cl", "its_metals_(and_how_many_O_each_has)": "In at 2.48 Å (4 O), Zn at 2.55 Å (3 O), In at 2.76 Å (5 O), In at 2.91 Å (5 O)", "Bader_charge_e": -0.66}], "moving_O's_metals": "Ga at 1.79 Å (4 O), In at 2.11 Å (6 O)", "atoms_within_3.5_Å_of_the_moving_O_xyz": "O 0.00 0.00 0.00; Ga 1.09 -1.14 -0.85; In -0.17 1.43 1.55; Zn -0.40 -2.06 1.41; O -0.48 -0.43 2.57; O -2.10 1.64 0.30; O 0.15 -2.75 -0.55; O 0.89 -0.53 -2.62; In -1.14 0.03 -2.61; Cl 0.28 2.32 -2.03; Zn -3.26 0.11 0.00; O 2.83 -1.53 -0.57", "imaginary_wavenumber_cm⁻¹": 98}, "end": {"it_is": "a chloride ion", "its_anions": [{"atom": "Cl", "its_metals_(and_how_many_O_each_has)": "In at 2.54 Å (4 O), Zn at 2.63 Å (3 O), In at 2.84 Å (5 O), In at 2.90 Å (5 O)", "Bader_charge_e": -0.67}]}, "end_over_the_start_eV": {"r²SCAN": 1.09, "HSE06": 1.24, "DD-PBE0": 1.27, "HISS": 1.43}, "barrier_eV": {"r²SCAN": 1.25, "HSE06": 1.4, "DD-PBE0": 1.44, "HISS": 1.63, "HSE06, relaxed": 1.39}, "barrier's_range_across_methods": {"eV": 0.38, "percent_of_their_mean": 27}, "zero-point_change_eV": -0.05, "rates": {"100 °C": {"prefactor_THz": 28.0, "log10_of_the_rate_per_second": {"r²SCAN": -3.4, "HSE06": -5.5, "DD-PBE0": -5.9, "HISS": -8.5, "HSE06, relaxed": -5.3}, "range_in_decades": 5.1}, "250 °C": {"prefactor_THz": 24.0, "log10_of_the_rate_per_second": {"r²SCAN": 1.3, "HSE06": -0.1, "DD-PBE0": -0.5, "HISS": -2.3, "HSE06, relaxed": 0.0}, "range_in_decades": 3.6}, "400 °C": {"prefactor_THz": 22.0, "log10_of_the_rate_per_second": {"r²SCAN": 4.0, "HSE06": 2.8, "DD-PBE0": 2.6, "HISS": 1.2, "HSE06, relaxed": 2.9}, "range_in_decades": 2.8}}, "notes": ["At the end, relaxing in HSE06 led to another structure, with a move of 0.5 Å, so that has no value."]}], "barriers_of_the_other_hops_that_were_found,_in_r²SCAN_at_the_lower_cutoff_eV": [2.35, 2.45, 2.6, 2.91, 3.64], "notes": ["While its hops were searched, it settled 0.10 eV under the first search's lowest form, in r²SCAN, and they start from there.", "r²SCAN's search also met a minimum 0.25 eV under the start, with the defect 3.1 Å away and 7 of the atoms moved by over 0.5 Å."]}], "note_on_the_runs": "A run of rough relaxations has up to four, with the time of all and the steps of the longest.", "run_times": ["rough r²SCAN relaxations of a search, in our DFT code, 70 runs (162 atoms): 284 to 1,961 s each on 4 vCPUs (AMD EPYC, AMD EPYC 9755, Intel Xeon).", "rough r²SCAN bands, with their saddles and descents, in our DFT code, 163 runs (162 atoms): 106 to 10,533 s each on 4 vCPUs (AMD EPYC, AMD EPYC 9755, Intel Xeon).", "r²SCAN saddle search and single point, in our DFT code (162 atoms): 302 s on 8 vCPUs (AMD EPYC).", "single points in HSE06, DD-PBE0, HISS, with the search for lower states, in our DFT code, 2 runs (162 atoms): 52 to 59 s each on one H100.", "HSE06 saddle search and single point, in our DFT code (162 atoms): 28 s on one H100.", "r²SCAN relaxation and single point, in our DFT code (162 atoms): 257 s on 8 vCPUs (AMD EPYC).", "HSE06 relaxation and single point, in our DFT code (162 atoms): 28 s on one H100.", "the whole cell's rough r²SCAN force constants, by finite differences, in our DFT code, 2 runs (162 atoms): 161 to 163 s each on one H100."]}